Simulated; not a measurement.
{"formula": "Ag2HgBr3Cl", "space_group": "Cm", "property": "orbital make-up of the electronic states", "method": {"name": "r²SCAN+rVV10, with Löwdin's projections of the states", "program": "our DFT code", "known_error": "In our tests on 61 crystals, our DFT code and VASP agreed within 0.05 eV on a centre and 1 point on a share nine times in ten, but another choice of orbitals often changes a share by 10 to 60% of itself, and typically moves a centre by 0.1 eV, or by 0.3 for an early metal's d and 0.7 for a metal's p."}, "notes": ["Our DFT code projects the states on free atoms' orbitals, made orthogonal by Löwdin's method, and our own script averages over energy, so counts and shares are approximate.", "A shell's centre is the mean energy of the middle 80% of its filled states, over all its element's atoms, and its marks are the means around their 10% and 90% points. Its count includes its share of the bonds, so a formally empty shell has one too.", "Energies are from the valence-band top, and states are counted down to −12 eV, or −17 for Hg 5d, Br 4p and Cl 3p. A shell may have gaps between its marks, so its centre is a mean and needn't be a level. Weight in a distant band can pull a mark far out, and the centre too.", "The shares of the highest filled and the lowest empty state are means over any states that are degenerate with them. Those within 0.3 eV can differ, since a flatter band nearby can outweigh that state.", "These states are calculated without spin–orbit coupling, which would split Br 4p and Hg 5d.", "The remaining notes are on the crystal's structure and ground state.", "r²SCAN+rVV10 puts Cu's and Ag's filled d levels too high, so such a compound's gap is typically 1 to 2 eV too narrow, and can close."], "caution": "Some of these results are doubtful; see the notes after them.", "structure": {"cell": {"a": 13.982, "b": 4.215, "c": 6.859, "beta": 115.16}, "sites": [["Ag", "2a", 0, 0, 0], ["Ag", "2a", 0.2506, 0, 0.2409], ["Hg", "2a", 0.525, 0, 0.5512], ["Br", "2a", 0.3877, 0, 0.7144], ["Br", "2a", 0.6305, 0, 0.3166], ["Br", "2a", 0.8796, 0, 0.2244], ["Cl", "2a", 0.1368, 0, 0.8126]], "relaxed_in": "r²SCAN+rVV10", "starting_structure": "a calculated one from the Open Quantum Materials Database"}, "values": {"filled_shells": {"Ag 4d": {"electrons_per_atom": 9.9, "centre_eV": -2.35, "lower_mark_eV": -3.7, "upper_mark_eV": -0.8}, "Hg 5d": {"electrons_per_atom": 10.0, "centre_eV": -6.38, "lower_mark_eV": -6.9, "upper_mark_eV": -4.9}, "Br 4p": {"electrons_per_atom": 5.5, "centre_eV": -2.62, "lower_mark_eV": -4.6, "upper_mark_eV": -0.6}, "Cl 3p": {"electrons_per_atom": 5.6, "centre_eV": -2.84, "lower_mark_eV": -5.0, "upper_mark_eV": -1.0}}, "shares_within_0.3_eV_of_the_valence_band_top_percent": {"Br 4p": 50, "Ag 4d": 40, "Cl 3p": 8, "Hg 5d": 1, "the rest": 2}, "shares_within_0.3_eV_of_the_conduction_band_bottom_percent": {"Br 4p": 24, "Cl 3p": 2, "Ag 4d": 2, "Hg 5d": 1, "the rest": 71}, "shares_of_the_highest_filled_state_percent": {"Br 4p": 49, "Ag 4d": 40, "Cl 3p": 9, "the rest": 1}, "shares_of_the_lowest_empty_state_percent": {"Br 4p": 21, "Ag 4d": 2, "Hg 5d": 2, "Cl 3p": 1, "the rest": 75}}, "ground_state": {"method": "r²SCAN+rVV10", "program": "our DFT code", "energy_above_hull_meV_per_atom": 25, "magnetic_order": "none"}, "notes_on_the_results": {"notes": ["The rest of the states lies in shells that aren't named, such as most elements' outer s, or in no orbital, as between the atoms. At the conduction-band bottom it is so large that the named shells are a poor description. Most metals' empty p shells aren't projected on, so their neighbours' counts and shares take in part of that weight.", "The remaining notes are on the crystal's structure and ground state.", "The crystal's relaxation moved far from the starting structure.", "The crystal's relaxation began in space group P1 with 7 atoms in the primitive cell, and ended within 0.03 Å of the higher symmetry of space group Cm."]}, "run_times": {"this_property": ["Our DFT code, r²SCAN+rVV10 single point with density of states (7 atoms, 112 k-points, 1,134-point k-mesh for the density of states): 77 s on 16 vCPUs (Intel Xeon)."]}}